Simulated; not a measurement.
{"formula": "Nd2MgSnO6", "space_group": "P2_1/c", "property": "phonon spectrum", "method": {"name": "harmonic phonons by finite displacements in r²SCAN", "program": "Our DFT code for the forces and phonopy 4.13 for the interpolation, with our own scripts for the force constants and sums", "known_error": "In our tests of r²SCAN on insulators without moments, the highest optical frequency at Γ, without any longitudinal shift, was typically 1.3% from the measured one (91 crystals) and the entropy at 298 K 1.2% (62), with nine in ten within about 6 and 4%, but one soft polar mode was 30% too low."}, "notes": ["The force constants are from frozen waves at 8 distinct wavevectors, on a superlattice that is at least 11 Å across.", "The LO–TO splitting is from Born charges and ε∞ found by perturbation theory in our DFT code with r²SCAN.", "The optical frequencies at Γ are without the shift of the longitudinal modes.", "The sums over the modes are given whether or not the crystal survives to each temperature, and leave out anharmonicity and thermal expansion.", "The sums also lack the part of the 4f electrons that are held in the core.", "An instability between the calculated wavevectors could be missed, as could a weak one to a uniform strain.", "The Debye temperature is that of a Debye spectrum with the same mean frequency, and can lie far from the usual one, which rests on the sound waves.", "The dispersion's lines are in the reciprocal axes of the conventional cell, and run from Γ up to the wave that doubles the primitive cell. A point with * is interpolated, which is least sure for the lowest branches, and can make a real mode imaginary. At ζ = 0 the longitudinal modes have their shift for that direction.", "Wavevectors q are in the reciprocal axes of the conventional cell.", "Our tests of these vibrations against measurement had no crystal with a partly filled 4f shell in the core.", "The values leave out spin–orbit coupling.", "The remaining notes are on the crystal's structure and ground state.", "Nd is calculated as trivalent, with its 4f electrons held in the core, so their moment and levels are left out. Its PAW file is pslibrary's, regenerated with an added f projector that was set by agreement with VASP.", "The gap in r²SCAN is usually too narrow, but the 4f levels that are left out, above all Pr's and Tb's, can really lie inside a wide gap, and make the real one narrower still.", "The ground state's values with spin–orbit coupling are our DFT code's without it, plus the changes that VASP finds in r²SCAN, since our DFT code can't add it with our PAW files that hold 4f electrons in the core."], "values": {"has_imaginary_modes": false, "highest_frequency_cm-1": 660, "optical_frequencies_at_gamma_cm-1": [88, 109, 113, 113, 118, 132, 136, 145, 160, 161, 163, 168, 173, 187, 188, 211, 233, 252, 267, 273, 273, 283, 288, 296, 298, 315, 320, 326, 336, 345, 346, 357, 370, 372, 373, 375, 381, 396, 426, 426, 438, 440, 466, 476, 478, 484, 513, 518, 558, 564, 566, 572, 585, 591, 600, 645, 652], "highest_longitudinal_frequency_at_gamma_cm-1": 655, "frequencies_at_zone_boundary_cm-1": {"q = (0, 0, 1/2)": [67, 67, 74, 74, 100, 100, 117, 117, 129, 129, 140, 140, 166, 166, 172, 172, 202, 202, 225, 225, 248, 248, 280, 280, 291, 291, 299, 299, 322, 322, 327, 327, 346, 346, 368, 368, 370, 370, 388, 388, 426, 426, 442, 442, 466, 466, 498, 498, 509, 509, 519, 519, 562, 562, 584, 584, 631, 631, 652, 652], "q = (1/2, 1/2, 1/2)": [73, 73, 89, 89, 96, 96, 110, 110, 110, 110, 154, 154, 167, 167, 180, 180, 190, 190, 227, 227, 250, 250, 262, 262, 283, 283, 304, 304, 311, 311, 338, 338, 353, 353, 373, 373, 381, 381, 397, 397, 412, 412, 424, 424, 456, 456, 517, 517, 518, 518, 567, 567, 572, 572, 585, 585, 606, 606, 644, 644], "q = (0, 1/2, 1/2)": [74, 74, 84, 84, 90, 90, 107, 107, 122, 122, 143, 143, 179, 179, 197, 197, 203, 203, 213, 213, 245, 245, 260, 260, 296, 296, 307, 307, 308, 308, 346, 346, 346, 346, 365, 365, 385, 385, 400, 400, 406, 406, 425, 425, 491, 491, 506, 506, 518, 518, 540, 540, 542, 542, 556, 556, 643, 643, 656, 656], "q = (1/2, 0, 0)": [80, 86, 87, 97, 99, 103, 104, 110, 115, 116, 120, 136, 178, 180, 190, 193, 198, 202, 202, 203, 243, 254, 272, 277, 278, 284, 290, 291, 301, 318, 334, 336, 354, 354, 365, 368, 383, 383, 389, 393, 402, 404, 424, 427, 480, 494, 501, 503, 511, 528, 536, 540, 549, 553, 559, 564, 637, 645, 658, 660], "q = (0, 1/2, 0)": [81, 81, 90, 90, 106, 106, 110, 110, 125, 125, 129, 129, 158, 158, 192, 192, 201, 201, 220, 220, 255, 255, 260, 260, 288, 288, 306, 306, 312, 312, 333, 333, 360, 360, 365, 365, 379, 379, 401, 401, 416, 416, 419, 419, 487, 487, 506, 506, 507, 507, 542, 542, 556, 556, 570, 570, 637, 637, 652, 652], "q = (1/2, 0, 1/2)": [82, 82, 85, 85, 95, 95, 110, 110, 121, 121, 142, 142, 166, 166, 190, 190, 197, 197, 205, 205, 260, 260, 267, 267, 271, 271, 298, 298, 315, 315, 338, 338, 350, 350, 368, 368, 379, 379, 396, 396, 406, 406, 419, 419, 481, 481, 501, 501, 517, 517, 545, 545, 552, 552, 574, 574, 637, 637, 655, 655], "q = (1/2, 1/2, 0)": [86, 86, 88, 88, 98, 98, 100, 100, 118, 118, 135, 135, 181, 181, 186, 186, 199, 199, 223, 223, 237, 237, 262, 262, 291, 291, 301, 301, 321, 321, 326, 326, 352, 352, 371, 371, 386, 386, 395, 395, 408, 408, 417, 417, 485, 485, 502, 502, 532, 532, 544, 544, 568, 568, 574, 574, 622, 622, 648, 648]}, "dispersion_cm-1": {"(ζ, 0, 0)": {"ζ = 0": [0, 0, 0, 88, 109, 113, 113, 118, 132, 137, 145, 160, 161, 163, 172, 187, 188, 203, 211, 233, 252, 267, 273, 278, 288, 296, 298, 307, 315, 320, 326, 337, 345, 348, 357, 370, 372, 373, 375, 390, 426, 426, 438, 440, 466, 476, 478, 484, 513, 518, 535, 558, 564, 566, 573, 585, 600, 645, 652, 653], "ζ = 1/4*": [59, 60, 85, 95, 99, 101, 106, 121, 124, 129, 132, 145, 169, 175, 177, 187, 187, 196, 211, 217, 251, 269, 273, 275, 280, 285, 297, 307, 310, 310, 334, 336, 346, 353, 363, 369, 375, 376, 386, 388, 415, 418, 429, 436, 468, 468, 492, 506, 510, 531, 535, 549, 553, 560, 566, 570, 625, 647, 651, 657], "ζ = 1/2": [80, 86, 87, 97, 99, 103, 104, 110, 115, 116, 120, 136, 178, 180, 190, 193, 198, 202, 202, 203, 243, 254, 272, 277, 278, 284, 290, 291, 301, 318, 334, 336, 354, 354, 365, 368, 383, 383, 389, 393, 402, 404, 424, 427, 480, 494, 501, 503, 511, 528, 536, 540, 549, 553, 559, 564, 637, 645, 658, 660]}, "(0, ζ, 0)": {"ζ = 0": [0, 0, 0, 88, 109, 113, 114, 118, 132, 137, 145, 160, 161, 165, 168, 173, 187, 205, 211, 233, 253, 267, 273, 280, 283, 288, 296, 306, 315, 326, 331, 336, 346, 351, 370, 372, 372, 375, 381, 396, 412, 426, 438, 440, 466, 476, 478, 484, 496, 518, 519, 558, 566, 572, 585, 591, 600, 645, 652, 654], "ζ = 1/4*": [46, 54, 74, 93, 104, 114, 114, 117, 123, 129, 134, 145, 161, 163, 179, 185, 192, 195, 220, 228, 253, 258, 267, 270, 291, 293, 297, 307, 314, 316, 333, 339, 350, 356, 366, 366, 375, 379, 385, 404, 406, 425, 432, 434, 473, 483, 484, 495, 504, 517, 530, 537, 567, 571, 576, 579, 618, 647, 648, 654], "ζ = 1/2": [81, 81, 90, 90, 106, 106, 110, 110, 125, 125, 129, 129, 158, 158, 192, 192, 201, 201, 220, 220, 255, 255, 260, 260, 288, 288, 306, 306, 312, 312, 333, 333, 360, 360, 365, 365, 379, 379, 401, 401, 416, 416, 419, 419, 487, 487, 506, 506, 507, 507, 542, 542, 556, 556, 570, 570, 637, 637, 652, 652]}, "(0, 0, ζ)": {"ζ = 0": [0, 0, 0, 88, 109, 113, 113, 118, 132, 137, 145, 161, 163, 165, 173, 187, 188, 199, 211, 233, 252, 267, 273, 273, 288, 296, 298, 312, 315, 320, 326, 339, 345, 346, 357, 370, 372, 373, 378, 396, 426, 426, 438, 440, 466, 476, 478, 484, 505, 513, 518, 559, 564, 566, 585, 588, 600, 645, 648, 652], "ζ = 1/4*": [36, 40, 59, 86, 98, 109, 111, 122, 130, 132, 142, 152, 165, 165, 173, 181, 195, 202, 216, 231, 246, 263, 275, 278, 284, 298, 302, 304, 318, 318, 328, 335, 345, 345, 362, 368, 370, 375, 380, 394, 425, 427, 441, 441, 466, 470, 485, 494, 507, 511, 514, 548, 559, 563, 583, 587, 613, 643, 648, 653], "ζ = 1/2": [67, 67, 74, 74, 100, 100, 117, 117, 129, 129, 140, 140, 166, 166, 172, 172, 202, 202, 225, 225, 248, 248, 280, 280, 291, 291, 299, 299, 322, 322, 327, 327, 346, 346, 368, 368, 370, 370, 388, 388, 426, 426, 442, 442, 466, 466, 498, 498, 509, 509, 519, 519, 562, 562, 584, 584, 631, 631, 652, 652]}}, "density_of_states": {"bin_width_cm-1": 40, "percent_of_modes": [0, 3, 12, 5, 9, 4, 7, 9, 7, 10, 7, 2, 7, 7, 5, 3, 4]}, "mean_frequency_cm-1": 331, "mean_frequency_by_element_cm-1": {"Nd": 138, "Mg": 333, "Sn": 224, "O": 413}, "debye_temperature_of_the_mean_frequency_K": 635, "widest_gap_cm-1": 11, "branch_groups": [{"branches": 44, "range_cm-1": [0, 443], "kinetic_energy_percent": {"O": 48, "Nd": 27, "Mg": 13, "Sn": 13}}, {"branches": 12, "range_cm-1": [454, 591], "kinetic_energy_percent": {"O": 94}}, {"branches": 4, "range_cm-1": [600, 660], "kinetic_energy_percent": {"O": 94}}], "zero_point_energy_meV_per_atom": 61.6, "vibrational_free_energy_meV_per_atom": {"50 K": 61, "100 K": 60, "200 K": 50, "298 K": 33, "600 K": -57, "1000 K": -232}, "vibrational_entropy_J_per_K_mol_atoms": {"50 K": 1.3, "100 K": 5.0, "200 K": 13.2, "298 K": 20.4, "600 K": 35.7, "1000 K": 47.9}, "isochoric_heat_capacity_J_per_K_mol_atoms": {"50 K": 3.0, "100 K": 8.1, "200 K": 15.8, "298 K": 19.7, "600 K": 23.4, "1000 K": 24.4}, "isochoric_specific_heat_at_298_K_J_per_g_K": 0.374, "mean_on_site_force_constant_N_per_m": {"Nd": 214, "Mg": 169, "Sn": 462, "O": 181}, "rms_displacement_along_one_axis_at_298_K_Å": {"Nd": 0.068, "Mg": 0.069, "Sn": 0.056, "O": 0.079}, "rms_displacement_along_one_axis_at_0_K_Å": {"Nd": 0.032, "Mg": 0.048, "Sn": 0.029, "O": 0.056}, "rms_displacement_by_axis_at_298_K_Å": {"Nd": {"a": 0.069, "b": 0.067, "c": 0.069}, "Mg": {"a": 0.069, "b": 0.07, "c": 0.067}, "Sn": {"a": 0.056, "b": 0.056, "c": 0.056}, "O": {"a": 0.078, "b": 0.078, "c": 0.08}}}, "structure": {"cell": {"a": 5.538, "b": 5.748, "c": 9.663, "beta": 124.67}, "sites": [["Nd", "4e", 0.2337, 0.056, 0.7494], ["Mg", "2a", 0, 0, 0], ["Sn", "2d", 0.5, 0, 0.5], ["O", "4e", 0.1494, 0.2003, 0.4471], ["O", "4e", 0.2464, 0.7045, 0.4453], ["O", "4e", 0.3533, 0.0347, 0.2514]], "relaxed_in": "r²SCAN", "starting_structure": "a calculated one from the Open Quantum Materials Database"}, "ground_state": {"method": "r²SCAN", "program": "our DFT code", "energy_above_hull_meV_per_atom": 0, "magnetic_order_without_4f_moments": "none"}, "notes_on_the_results": {"notes": ["The zone's boundary is listed only where a wave doubles the cell. The softest mode there has 62% of its kinetic energy on Nd, 21% on Sn and 15% on O, and moves the atoms mostly along a."]}, "run_times": {"this_property": ["Our DFT code, r²SCAN single point, 37 runs (20 atoms, 32 k-points): 19 to 36 s each on 4 vCPUs (AMD EPYC), summing to 19 min.", "Our DFT code, r²SCAN single point, 108 runs (40 atoms, 16 k-points): 13 to 23 s each on 16 vCPUs (AMD EPYC), summing to 32 min.", "Our DFT code, r²SCAN DFPT permittivity and Born charges with their ground state (20 atoms, 36 k-points, 144-point k-mesh for the field's response in a reduced basis): 2.8 min on 16 vCPUs (AMD EPYC).", "phonopy, phonon spectrum and thermal properties from given force constants (20 atoms): 12 s on 4 vCPUs (Intel Xeon).", "phonopy, phonon density of states from given force constants (20 atoms): 4 s on 4 vCPUs (Intel Xeon).", "phonopy, phonon dispersion from given force constants (20 atoms): 1 s on 4 vCPUs (Intel Xeon).", "Together these used 11 vCPU-hours."]}}